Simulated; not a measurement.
{"formula": "Sr2MgRh4As3", "space_group": "P-4m2", "property": "plasma frequency and Fermi velocity", "method": {"name": "r²SCAN", "program": "The DFT code and BoltzTraP2 26.3.1", "known_error": "In our tests on 28 metals, its plasma frequencies missed the measured ones by 13% in the median and were mostly too high, most of all in the magnets Fe and FeSn, at 1.7 and 2.6 times the measured."}, "notes": ["BoltzTraP2 interpolated the bands from 702 irreducible k-points. The sums over the Fermi surface are at 300 K, without spin–orbit coupling. The plasma frequency is Drude's, unscreened. All electrons are taken to have one mean free path λ, which isn't calculated. Correlations that make electrons heavier are left out."], "structure": {"cell": {"a": 4.206, "c": 10.582}, "sites": [["Sr", "2g", 0, 0.5, 0.2512], ["Mg", "1a", 0, 0, 0], ["Rh", "1c", 0.5, 0.5, 0.5], ["Rh", "1d", 0, 0, 0.5], ["Rh", "2g", 0, 0.5, 0.8601], ["As", "1b", 0.5, 0.5, 0], ["As", "2g", 0, 0.5, 0.6302]], "relaxed_in": "r²SCAN", "starting_structure": "a calculated one from the Alexandria database"}, "values": {"plasma_frequency_eV": 3.26, "rms_fermi_velocity_1e5_m_per_s": 3.5, "resistivity_times_mean_free_path_1e-16_ohm_m2": 19.6, "lowest_plasma_frequency_eV": 3.17, "highest_plasma_frequency_eV": 3.3, "resistivity_times_mean_free_path_along_best_axis_1e-16_ohm_m2": 19.0, "resistivity_times_mean_free_path_along_worst_axis_1e-16_ohm_m2": 21.0}, "ground_state": {"method": "r²SCAN", "program": "dft", "energy_above_hull_meV_per_atom": 41, "magnetic_order": "none"}, "notes_on_the_results": {"notes": ["The plasma frequency is 3.30 eV in the ab plane and 3.17 along c, with a root mean square of 3.26. On their own k-mesh, these sums have 0.62 states per eV and atom at the Fermi level.", "The resistivity times λ is 19.0 × 10⁻¹⁶ Ω m² in the ab plane and 21.0 along c, with a harmonic mean of 19.6."]}, "run_times": {"this_property": ["r²SCAN single point with band energies (10 atoms, 256 k-points, bands at 50 k-points): 27 s on 4 vCPUs (AMD EPYC).", "r²SCAN single point with band energies, 6 runs (10 atoms, 256 k-points): from 11 s (bands at 126 k-points) to 34 s (bands at 320 k-points) on 16 vCPUs (AMD EPYC), summing to 2.5 min.", "BoltzTraP2, band interpolation and Boltzmann transport, 4 runs (10 atoms, 8 bands): from 4 s (50 irreducible k-points) to 8 s (702 irreducible k-points) on 4 vCPUs (AMD EPYC), summing to 21 s.", "Together these used 43 vCPU-minutes."]}}